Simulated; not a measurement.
{"formula": "LiAg3Te2", "space_group": "C2/m", "property": "relaxed structure and formation energy", "method": {"name": "r²SCAN", "program": "dft", "known_error": "On compounds other than oxides and halides in our tests, it missed measured formation enthalpies by 0.06 eV per atom and volumes by 1.6% on average. Its competing phases and elements may have used any of our builds. Put on one zero, their energies agreed within 0.13 meV per atom in nine of ten, but about one magnetic run in fifty ended in another state."}, "notes": ["The values with spin–orbit coupling rest on a further run, with no atom moved. All the others leave it out.", "The hull is built from a list of measured and predicted phases of these elements, in the same method. Most of those were relaxed by a learned potential and then loosely by DFT, which in a few left the potential's cell as it was.", "In our tests the cohesive energies of 22 transition metals missed by 0.4 eV per atom on average, and a compound carries its elements' errors in proportion.", "A label such as Ag1 counts that element's sites, in the structure's order.", "The formation energy is relative to bcc Li, fcc Ag and trigonal Te.", "r²SCAN puts Cu's and Ag's filled d levels too high, so such a compound's gap is typically 0.6 to 1.1 eV too narrow, and can close."], "caution": "Some of these results are doubtful; see the notes after them.", "structure": {"cell": {"a": 17.557, "b": 4.453, "c": 9.137, "beta": 124.53}, "sites": [["Li", "4i", 0.1461, 0, -0.0459], ["Ag", "4i", 0.0569, 0, 0.4094], ["Ag", "4i", 0.3172, 0, 0.5543], ["Ag", "4i", 0.3977, 0, 0.3546], ["Te", "4i", 0.2339, 0, 0.7409], ["Te", "4i", 0.4837, 0, 0.1803]], "relaxed_in": "r²SCAN", "before_relaxation": {"source": "a guess, made by putting other elements into another crystal's structure, and relaxing or resizing it with learned potentials", "space_group": "C2/m", "cell": {"a": 16.984, "b": 4.318, "c": 9.477, "beta": 123.54}, "sites": [["Li", "4i", 0.1205, 0, 0.1364], ["Ag", "4i", 0.0467, 0, 0.4038], ["Ag", "4i", 0.3204, 0, 0.553], ["Ag", "4i", 0.4001, 0, 0.3485], ["Te", "4i", 0.2297, 0, 0.7265], ["Te", "4i", 0.4831, 0, 0.1691]]}}, "values": {"formation_energy_eV_per_atom": -0.33, "energy_above_hull_meV_per_atom": 46, "cohesive_energy_eV_per_atom": 2.78, "band_gap_eV": 0.47, "gap_is_direct": false, "least_direct_gap_eV": 0.58, "density_g_per_cm3": 6.61, "volume_Å3_per_atom": 24.52, "magnetic_order": "none", "formation_energy_with_spin_orbit_eV_per_atom": -0.324, "band_gap_with_spin_orbit_eV": 0.44, "least_direct_gap_with_spin_orbit_eV": 0.49, "dimensions_of_bonding": 3, "is_polar": false, "nearest_neighbours_Å": {"Ag–Te": 2.75, "Li–Te": 2.91}, "neighbours": {"Li": "5 Te (2 at 2.91, 1 at 3.09 and 2 at 3.24 Å) and 3 Ag (1 at 3.21 and 2 at 3.32 Å)", "Ag1": "3 Te (2 at 2.82 and 1 at 2.86 Å), 7 Ag at 2.88 to 3.38 Å and 1 Li at 3.21 Å", "Ag2": "4 Te (1 at 2.81, 1 at 2.91 and 2 at 3.21 Å) and 5 Ag (1 at 2.87, 2 at 2.98 and 2 at 3.02 Å) [AgTe₄ tetrahedron, uneven bonds, angles 88 to 121°]", "Ag3": "3 Te (1 at 2.75 and 2 at 2.96 Å), 6 Ag at 2.87 to 3.38 Å and 2 Li at 3.32 Å [1 more Te at 3.52 Å]", "Te1": "6 Ag at 2.81 to 3.21 Å and 3 Li (1 at 3.09 and 2 at 3.24 Å)", "Te2": "4 Ag (1 at 2.75, 2 at 2.82 and 1 at 2.91 Å) and 2 Li at 2.91 Å"}, "shortest_distances_of_other_pairs_Å": {"Li–Li": 3.94}, "lowest_mixture_of_other_formulas": [{"formula": "Ag2Te", "space_group": "P2_1/c", "share_of_atoms": 0.75, "formation_energy_eV_per_atom": -0.103, "structure_is_from": "our own calculations"}, {"formula": "Li2Te", "space_group": "Fm-3m", "share_of_atoms": 0.25, "formation_energy_eV_per_atom": -1.196, "structure_is_from": "the Materials Project"}], "energy_above_that_mixture_meV_per_atom": 46}, "notes_on_the_results": {"notes": ["DFT reaches this structure both by itself and after a learned potential has taken the relaxation's first steps. No distortion of lower symmetry was looked for, except any that an order of spins or orbitals brings, so the crystal may be unstable against one.", "With a gap as narrow as this crystal's, r²SCAN can put the wrong valley lowest, as it does in Ge.", "The crystal's relaxation moved far from the starting structure.", "Through its 5 Te, Li shares edges with 4 Li and 5 Ag, and corners with 16 Ag. Through its 3 Te, Ag1 shares edges with 1 Li and 2 Ag, and corners with 5 Li and 7 Ag (Ag–Te–Ag 59 to 104°). Through its 4 Te, Ag2 shares edges with 1 Li and 5 Ag, and corners with 9 Li and 8 Ag (Ag–Te–Ag 88 to 118°). Through its 3 Te, Ag3 shares edges with 3 Li and 1 Ag, and corners with 2 Li and 11 Ag (Ag–Te–Ag 59 to 118°).", "Another structure of this formula, one built by analogy with a form of KAg₃Te₂, in space group C2/m too but with its atoms arranged differently, lies 12 meV per atom above the crystal.", "No moments survive from a start with parallel spins.", "The band gap is indirect, from the zone-boundary point k = (0, 0, 0.5) to Γ. The least direct gap lies at Γ. Here k is in the reciprocal axes of the conventional cell."]}, "run_times": {"relaxation_and_ground_state": ["The learned potential PET-MAD, first guess at the structure, which DFT may not use (12 atoms): 12 s on 4 vCPUs (Intel Xeon).", "r²SCAN single point, 3 runs (12 atoms): from 19 s (48 k-points) to 31 s (40 k-points, spin-polarised) on 4 vCPUs (Intel Xeon), summing to 79 s.", "r²SCAN single point, 2 runs (12 atoms, 192 k-points): 13 to 14 s each on 16 vCPUs (Intel Xeon).", "r²SCAN relaxation, 6 runs (12 atoms): from 6 s (60 k-points, 3 steps) to 81 s (135 k-points, 17 steps) on 16 vCPUs (Intel Xeon), summing to 3.5 min.", "r²SCAN single point with band energies (12 atoms, 96 k-points, bands at 133 k-points): 10 s on 16 vCPUs (AMD EPYC).", "r²SCAN single point with band energies (12 atoms, 96 k-points, bands at 20 k-points): 29 s on 4 vCPUs (Intel Xeon).", "r²SCAN+SOC single point with band energies (12 atoms, 48 k-points, bands at 10 k-points): 17 s on 16 vCPUs (Intel Xeon).", "Together these used 78 vCPU-minutes."]}}